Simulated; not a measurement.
{"formula": "V5Cr", "space_group": "Cmmm", "property": "electron–phonon coupling and superconductivity", "method": {"name": "An attempt at harmonic phonons and their coupling to the electrons by linear response in r²SCAN, without spin–orbit coupling", "program": "dft", "known_error": "In our tests, several metals that have been made had an imaginary phonon in PBEsol, and of the 48 that didn't, three had one in r²SCAN."}, "notes": ["The run wasn't on the structure given, but on the one to which it relaxes again in r²SCAN without moments.", "The remaining notes are on the crystal's structure and ground state.", "r²SCAN puts the magnetic metals Cr, Fe and Co too low in energy beside many of their compounds, so one that has been made can seem unstable, most of all where that element is among its competing phases.", "r²SCAN can give a metal moments that are too large, or that the real one lacks, and can choose the wrong order."], "structure": {"cell": {"a": 4.146, "b": 12.751, "c": 2.958}, "sites": [["V", "2a", 0, 0, 0], ["V", "4i", 0, 0.3379, 0], ["V", "4j", 0, 0.1696, 0.5], ["Cr", "2c", 0.5, 0, 0.5]], "relaxed_in": "r²SCAN", "starting_structure": "a calculated one from the Alexandria database"}, "values": {"electron_phonon_coupling_lambda": null, "superconducting_temperature_K": null}, "ground_state": {"method": "r²SCAN", "program": "dft", "energy_above_hull_meV_per_atom": 16, "magnetic_order": "ferrimagnetic"}, "notes_on_the_results": {"notes": ["No value is given. The ground state has moments, which a run in PBEsol didn't keep, and this calculation is of the crystal without them.", "In r²SCAN it has an imaginary harmonic phonon, of 2.5i meV at q = (0, 0, 0.25) in the reciprocal axes of the cell that is given, but the energy's curvature along that mode is only −0.077 eV/Å². That is small enough to be an error of the meshes or the functional. In that phonon, V has 89% of the atoms' mean square displacement and Cr 11%. That displacement is 100% along a. Of the mean square motion between V and its nearest neighbours (V and Cr), 32% is along the bonds and the rest across them. There were 3 runs, in which the phonons' mesh, the k-points and the Fermi surface's mesh stood for supercells of the following widths. At 12, 36 and 97 Å, some phonons came out imaginary between the calculated wavevectors. At 14, 29 and 115 Å, a calculated phonon was imaginary, at 2.6i meV. At 14, 43 and 115 Å, a calculated phonon was imaginary, at 2.5i meV."]}, "run_times": {"this_property": ["r²SCAN single point, 2 runs (6 atoms): 6 s (120 k-points) and 33 s (1,056 k-points) on 4 vCPUs (Intel Xeon).", "r²SCAN relaxation (6 atoms, 486 k-points, 9 steps): 57 s on 4 vCPUs (Intel Xeon).", "r²SCAN DFPT electron–phonon coupling with its ground state, Boltzmann resistivity and Eliashberg equations, completed despite an imaginary phonon (6 atoms, 486 k-points, 18-point q-mesh, 9,216-point fine k- and q-mesh): 50 min on 60 vCPUs (Intel Xeon).", "r²SCAN DFPT electron–phonon coupling with its ground state, Boltzmann resistivity and Eliashberg equations, stopped early after an imaginary phonon, 2 runs (6 atoms, 32-point q-mesh): 1.8 min (256 k-points) and 4.1 min (864 k-points) on 60 vCPUs (Intel Xeon).", "Together these used 56 vCPU-hours."]}}